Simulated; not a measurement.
{"film": "amorphous HfO₂", "guest": "Y", "method": "Plane-wave PAW DFT in our DFT code, at Γ, in fixed periodic cells with one added atom of the guest. Many starts were proposed by a learned potential, and r²SCAN found every structure here, with a cutoff of 330 eV, coarse grids and a held total spin. Energies are single points at those structures, with a free spin and the program's search for lower electronic states, in r²SCAN, r²SCAN+rVV10 and PBEsol at 570 eV, and in HSE06 and DD-PBE0 at 510 eV. (The cutoffs are smooth, and the program's warnings quote their upper ends, 10% higher.) Another method may prefer another site, spin or path than r²SCAN's. DD-PBE0 is PBE0 with 1/ε∞ of exact exchange, here 0.23. A full shell with a wide gap was tested for a magnetic state only in r²SCAN. There is no spin–orbit coupling, and no thermal or zero-point term. A cell's highest filled and lowest empty Kohn–Sham levels are given where they lie at the guest, shifted for its images, which can put them outside the gap.", "cells": "The film is modelled by 6 periodic cells, with no surface, which were chosen from 12 for a low energy and a wide gap. First the learned potential PET-MAD-S 1.6 quenched them from the melt at a median rate of about 70 K/ps, with springs to keep hot anions from pairing. r²SCAN, in an earlier build of our DFT code, then aged each by keeping whichever of over 100 local disturbances lowered it, and r²SCAN+rVV10 relaxed it to zero stress. This record uses 4 of them.", "check_against_measurements": "We found no measured energy of solution or charge level to check these against. Ten ions' bonds in silica, two silicate glasses and As₂Se₃ were a mean of 3.7% from those in X-ray absorption, and mostly too long, which missed our mark of 3%. The measured ions have compensating charges nearby, which these lack, and six are in a glass of another composition.", "known_errors": "Cells scatter by a median 0.14 eV, and in 10 trials another seed's first search moved the stablest energy by a mean of 0.15 eV (each about 6% of a typical one), and at worst by 0.65 eV. In cells four times as large, 9 energies at charge +1 moved by a mean of 0.02 eV (about 1%), 16 at +2 by 0.10 eV (2%), and 10 at higher charges by 0.25 eV (5%), and at worst by 0.53 eV. About a tenth of charged sites have a potential that is centred away from the guest, and can be further off. VASP's r²SCAN, at the same structures, differed from 21 energies of solution by a mean of 0.04 eV (1.5%). A search twice as hard found a site over 0.1 eV lower for 16 of 81 charges, and ended that much higher for 3. Real films have rarer and deeper sites, and other defects, than a few small cells do, and their density may differ.", "film_alone": {"atoms_in_a_cell": {"Hf": 36, "O": 72}, "density_g_per_cm3": 9.71, "r²SCAN_permittivity_at_Γ_as_a_median_of_three_cells": {"static": 19.0, "optical": 4.43}, "gap_at_Γ_eV": {"r²SCAN": 4.46, "r²SCAN+rVV10": 4.43, "PBEsol": 3.91, "HSE06": 5.57, "DD-PBE0": 6.14}}, "definitions": "An energy of solution is that of moving one atom from its own crystal (hcp Y, relaxed in each semilocal method on a dense mesh), or from the vacuum, to the lowest site found in a cell. Any electrons go to or from the middle of that method's gap. A real contact sets another Fermi level, and each eV higher adds the charge × 1 eV, so a negative energy needn't mean that the metal dissolves. A charge is the whole cell's, and needn't be the guest's oxidation state. Its images are corrected by Kumagai and Oba's scheme. Charges from 0 to +3 were tried. A learned potential relaxed over 100 starts in a cell, in its voids and its bonds, and at each charge r²SCAN relaxed the lowest few and some others. In cell 1 r²SCAN also started from low sites found there for Mo, Ru and Rh. In cell 2 r²SCAN also started from low sites found there for Sc, Ir and Pt. In cell 3 r²SCAN also started from low sites found there for Tl, Mo and Rh. In cell 4 r²SCAN also started from low sites found there for La, Bi and In. The guest replaces no atom, so a slow reaction with the film could end lower. A charge has values only if r²SCAN leaves no loose electron, hole or spin in the film in at least half of the cells, though the film's own bonds may take up or give a pair of electrons. A level under 0 or over the gap lies in a band. Two of the film's atoms count as bonded up to 0.33 Å over their covalent radii's sum, unless both are Si, Ge, B or P and they share two or more N, O or C neighbours. A bond is listed as broken or made only if their distance also changes by over 0.5 Å, and a metal's contacts with metals, Si or Ge aren't listed.", "stablest_charge_at_mid-gap": {"r²SCAN": "+3", "r²SCAN+rVV10": "+3", "PBEsol": "+3", "HSE06": "+3", "DD-PBE0": "+3"}, "its_mean_energy_of_solution_eV": {"from_its_crystal": {"r²SCAN": -5.22, "r²SCAN+rVV10": -5.55, "PBEsol": -5.06}, "from_the_free_atom": {"r²SCAN": -9.33, "r²SCAN+rVV10": -9.88, "PBEsol": -9.67, "HSE06": -9.55, "DD-PBE0": -9.52}}, "references'_moments_μB": {"the_free_atom": 1.0, "an_atom_of_its_crystal": {"r²SCAN": 0.7, "r²SCAN+rVV10": 0.6, "PBEsol": 0.0}}, "methods_agree_on": {"the_sign_from_its_crystal": true, "the_sign_from_the_free_atom": true}, "by_charge": {"+3": {"mean_from_its_crystal_eV": {"r²SCAN": -5.22, "r²SCAN+rVV10": -5.55, "PBEsol": -5.06}, "mean_from_the_free_atom_eV": {"r²SCAN": -9.33, "r²SCAN+rVV10": -9.88, "PBEsol": -9.67, "HSE06": -9.55, "DD-PBE0": -9.52}, "r²SCAN_lowest_sites": {"cell 1": {"from_its_crystal_eV": -4.58, "charge_correction_in_that_eV": 0.46, "film's_bonds_changed": {"broken": {"Hf–O": 28}, "made": {"Hf–O": 29}}, "neighbours_Å": "O 2.22, O 2.27, O 2.28, O 2.36, O 2.37, O 2.41, O 2.56", "guest's_Bader_charge_e": 2.28, "cell's_moment_μB": 0, "atoms_within_3.6_Å_of_the_guest_xyz": "O -1.51 0.66 -1.49; O -0.85 0.68 1.99; O 0.29 2.24 0.34; O -1.29 -1.96 -0.30; O 1.00 -1.45 1.59; O 1.95 -1.08 -0.91; O 1.04 1.42 -1.86; Hf -0.80 2.49 -2.08; Hf 2.09 -0.02 -2.71; Hf -0.29 -3.23 1.21; Hf 0.57 2.42 2.44; O 0.76 -1.59 -3.09; O -1.78 -2.15 2.23"}, "cell 2": {"from_its_crystal_eV": -5.62, "charge_correction_in_that_eV": 0.82, "film's_bonds_changed": {"broken": {"Hf–O": 26}, "made": {"Hf–O": 27}}, "neighbours_Å": "O 2.19, O 2.20, O 2.21, O 2.26, O 2.37, O 2.43", "guest's_Bader_charge_e": 2.25, "cell's_moment_μB": 0, "atoms_within_3.6_Å_of_the_guest_xyz": "O 0.61 1.71 1.23; O -1.96 0.64 -0.75; O -0.39 -1.81 -1.21; O -0.11 -1.66 1.53; O 1.55 0.39 -1.75; O 2.17 -1.04 0.29; Hf 0.71 -1.32 -2.91; Hf 1.84 -1.47 2.35; O -1.03 0.74 3.13; Hf 3.32 0.65 -0.25; Hf 0.49 -3.46 -0.27; Hf -2.19 2.67 -0.79; Hf -0.88 2.61 2.24; O 2.93 0.45 2.02"}, "cell 3": {"from_its_crystal_eV": -4.5, "charge_correction_in_that_eV": 0.93, "film's_bonds_changed": "none", "neighbours_Å": "O 2.24, O 2.25, O 2.35, O 2.48, O 2.52, O 2.56, O 2.58", "guest's_Bader_charge_e": 2.27, "cell's_moment_μB": 0, "atoms_within_3.6_Å_of_the_guest_xyz": "O -1.60 -1.16 1.05; O 0.86 -2.04 0.37; O -1.55 -0.57 -1.67; O 0.82 0.67 -2.25; O 1.21 0.53 2.14; O -1.22 1.18 1.91; O 0.46 2.52 0.24; O 2.67 1.79 -0.57; Hf 1.08 2.54 -1.78; Hf 0.13 -2.25 2.45; Hf 2.34 2.11 1.40; Hf -3.01 -1.79 -0.29; Hf -2.64 1.31 -1.91; O -1.02 2.61 -2.18"}, "cell 4": {"from_its_crystal_eV": -6.18, "charge_correction_in_that_eV": 0.67, "film's_bonds_changed": {"broken": {"Hf–O": 16}, "made": {"Hf–O": 17}}, "neighbours_Å": "O 2.19, O 2.22, O 2.22, O 2.36, O 2.42, O 2.82", "guest's_Bader_charge_e": 2.29, "cell's_moment_μB": 0, "atoms_within_3.6_Å_of_the_guest_xyz": "O -0.90 0.66 -1.89; O 2.14 -0.37 -0.46; O -0.74 -2.03 -0.53; O -1.39 1.77 0.71; O 1.27 1.95 0.67; O -0.61 -1.76 2.12; Hf 2.96 1.63 -0.39; O 1.70 2.14 -2.13; O -0.06 -1.51 -3.13; Hf -2.32 2.06 -1.64; Hf -0.08 3.51 0.55; O 1.90 -1.00 2.85; Hf -1.98 -2.83 0.96"}}}}, "charges_with_no_value": {"0": "In r²SCAN an electron lies in the film, away from the guest, in most or all of the cells.", "+1": "In r²SCAN an electron lies in the film, away from the guest, in most or all of the cells.", "+2": "In r²SCAN an electron lies in the film, away from the guest, in most or all of the cells."}, "doubts": ["Some of these results are doubtful; see the notes after them."], "notes_on_the_results": {"doubts": ["At charge +3 in cell 2, the film ends 0.52 eV lower in r²SCAN once the guest is taken out again, and that gain isn't counted."]}, "run_times": ["the guest's starting places, by geometry alone, 4 runs: 4 to 5 s each on 4 vCPUs (AMD EPYC 9755).", "relaxations with a learned potential, and not DFT, 32 runs (109 atoms): 6 to 27 s each on one shared H100.", "relaxations at each charge, in r²SCAN at the searches' cutoff, in our DFT code, 4 runs (109 atoms): 62 to 88 s each on one H100.", "relaxations at each charge, in r²SCAN at the searches' cutoff, in our DFT code, 9 runs (109 atoms): 1 to 452 s each on 4 vCPUs (AMD EPYC 9755).", "single points in r²SCAN, then r²SCAN+rVV10, then PBEsol, with the search for lower states, in our DFT code, 8 runs (108 to 109 atoms): 116 to 285 s each on 8 vCPUs (AMD EPYC, AMD EPYC 9755).", "single points in HSE06, then DD-PBE0, with the search for lower states, in our DFT code, 4 runs (108 atoms): 16 to 25 s each on one H200.", "relaxations of the film with the guest taken out, in r²SCAN at the searches' cutoff, in our DFT code, 7 runs (108 atoms): 119 to 397 s each on 4 vCPUs (AMD EPYC 9755).", "single points in r²SCAN, with the search for lower states, in our DFT code, 6 runs (108 atoms): 112 to 238 s each on 8 vCPUs (AMD EPYC 9755).", "single points in HSE06, then DD-PBE0, with the search for lower states, in our DFT code, 4 runs (109 atoms): 17 to 39 s each on one H100.", "the free atom in r²SCAN, in our DFT code (1 atoms): 145 s on 8 vCPUs (AMD EPYC).", "the free atom in r²SCAN+rVV10, in our DFT code (1 atoms): 207 s on 8 vCPUs (AMD EPYC).", "the free atom in PBEsol, in our DFT code (1 atoms): 84 s on 8 vCPUs (AMD EPYC).", "the free atom in HSE06, in our DFT code (1 atoms): 171 s on 8 vCPUs (AMD EPYC).", "the free atom in DD-PBE0, in our DFT code (1 atoms): 162 s on 8 vCPUs (Intel Xeon).", "the guest's own crystal, relaxed in r²SCAN, in our DFT code (2 atoms): 64 s on 8 vCPUs (AMD EPYC).", "the guest's own crystal, relaxed in r²SCAN+rVV10, in our DFT code (2 atoms): 63 s on 8 vCPUs (AMD EPYC).", "the guest's own crystal, relaxed in PBEsol, in our DFT code (2 atoms): 26 s on 8 vCPUs (AMD EPYC)."]}